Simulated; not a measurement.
{"title": "SiBr₄ leaving (*Si)SiBr₃, with a neighbour's Br, on Si(100)-(2×1), with one Br on each dimer atom (after 2 HBr)", "sort": "elimination of a saturated product", "process": "chemical etching, by neutral molecules or atoms in a vacuum, with no ions, light or solvent", "equation": "(*Si)SiBr₃ + *Si–Br → *Si–*Si + SiBr₄(g), where the two that stay were already bonded before the step", "notation": "A star marks an atom that is bound to the rest of the solid, a dot a dangling bond, and (g) one molecule or atom in the gas.", "surface": "Si(100)-(2×1), with one Br on each dimer atom. The surface had already been through (*Si)₂(*SiBr)SiBr + HBr(g) → (*Si)₂SiBr₂ + *SiHBr. Then came (*Si)₂SiBr₂ + HBr(g) → (*Si)SiBr₃ + *SiH. Each earlier step gave the lowest such product that a search found, whatever its barrier.", "series": [{"series": "A surface atom takes a neighbour's end group (the atom's end groups: Br₃; the atom's bonds to the solid: 1; the earlier steps: 2 × HBr; the group that moves: Br)", "what_changes": "the surface and its site", "here": "Si(100)-(2×1), with one Br on each dimer atom; site 1; (*Si)SiBr₃"}, {"series": "A surface atom takes a neighbour's end group (the surface: Si(100)-(2×1), with one X on each dimer atom; the site: 1; the atom's end groups: X₃; the atom's bonds to the solid: 1; the earlier steps: 2 × HX; the group that moves: X)", "what_changes": "the halogen X", "here": "Br"}], "method": {"slab": "The slab was cut from the bulk crystal, with 7 atomic layers and an H-capped back. The lowest 2 layers and their H are held. For this record DFT relaxed all but the 32 held atoms of the slab's 84 (Si₅₆H₁₈Br₁₀), in a periodic cell of 10.87 by 10.87 Å at 90° (1.18 nm²) that is 27.5 Å high.", "dft": "Plane-wave PAW DFT, with a cutoff of 510 eV (around which the plane waves fade out), a 2×2 mesh of k-points shifted from Γ by 0.5 and 0.5 of a step, Gaussian smearing of 0.01 eV and a dipole correction. Each gas is one molecule in a box, at the same cutoff. Structures were converged on r²SCAN+rVV10's own forces, to 0.03 eV/Å unless a doubt says otherwise, by our optimiser, in which a learned potential only chooses the next point. Each energy is then a single point with a search for lower electronic states, magnetic ones included. The values in HSE06-D3(BJ), rev-vdW-DF2 and RPBE are such single points on r²SCAN+rVV10's structures, and not those methods' own minima or saddles. RPBE has no dispersion term, so can put a state that dispersion binds, as it does a large adsorbed molecule, far too high.", "search": "Paths were searched with the potential PET-MAD (PET-MAD-S 1.6, learned from r²SCAN without spin), with D3(BJ) added. From 1 choice of reacting atoms it relaxed 99 poses with the bonds half made, tried to climb from 5 of them to saddles, and drove the bonds from 10 other starts, and found 14 paths, repeats included. 3 of the lowest paths were then tried in DFT. The record gives the lowest, preferring those without side reactions. Each saddle has a negative curvature in DFT, and was followed down on both sides. A lower path, or another reaction altogether, may exist. Beside those counts, a second search from 23 new starts, with another learned potential, offered DFT two further paths. The lowest product was also sought by a second search, from new starts.", "clusters": "A value “on a cluster” is the slab's in HSE06-D3(BJ), plus the named method's less HSE06-D3(BJ)'s on H12Br4Si8, which is cut from each structure around the reacting atoms, with H on its 12 cut bonds. A gas is its own cluster. Those runs are the DFT code's, all-electron and scalar-relativistic, with the functionals in x2c-TZVPPall with added diffuse functions, and with no counterpoise correction. Whatever the cluster leaves out, such as most of a molecule's binding by dispersion, stays the hybrid's. As a test of the cut, the change from r²SCAN+rVV10 to HSE06-D3(BJ) in the reaction energy differs by 0.33 eV between cluster and slab, or 62% of that value. The lowest product has a cluster of its own, around its reacting atoms and any other changed bonds, which is cut from the surface before the step too. No test of that cut is given.", "zero_point_terms": "They are harmonic, from the vibrations of 11 atoms at and around the reacting bonds, with all the others held."}, "known_errors": ["Against seven measured activation energies of eliminations from silanes, halodisilanes and germanes in the gas, r²SCAN+rVV10 with zero-point terms was off by 0.18 eV on average (8%), and missed our mark on the changes between like reactions (0.28 eV off, or about 100% of their mean size). On those molecules ωB97M-V (7%) and CCSD(T) (5%) met our marks. Taking SiF₂, SiCl₂, GeCl₂ or GeBr₂ out of a whole dimer on a perfect (100) terrace needed about twice the energy that their measured desorption temperatures imply (2.1 eV or 93% more, for an assumed prefactor of 10¹⁴ per second), which missed our mark, so a real face probably loses them by another route.", "In a random 44 steps with a whole barrier, a harder search from another seed moved that by a mean 0.04 eV (3%), and lowered no highest saddle by over 0.05 eV, but in two it found only a barrier 0.3 or 0.5 eV (5 or 48%) higher. Of eight with a partial or stray path, it lowered one by 1.05 eV (75% of those barriers' mean). Of 11 with no barrier, it gave a saddle in one. ", "Energies are electronic ones, extrapolated to no smearing, with no zero-point, thermal or entropy terms and no spin–orbit coupling. They hold for this slab and coverage, and the slab's size wasn't varied for this case.", "A surface that earlier steps prepared may not be in its lowest form. ", "The earlier steps leave the group in a pit, where its neighbours' new atoms can press on it, and its leaving relieves that strain. "], "doubts": ["Some of these results are doubtful; see the notes after them."], "reacting_bonds": {"mechanism_searched": "The reacting Si atom takes Br from a nearby atom, and leaves. The two atoms that lose a bond are free to join.", "site_and_mechanism": "from a nearby atom", "bonds_to_form": ["Si49–Br80"], "bonds_to_break": ["Si56–Br80", "Si49–Si48"], "pairs_that_the_search_drew_together": ["Si56–Si48"]}, "outcome": "Two saddles were found on the path.", "values": [{"quantity": "barrier", "definition": "The energy of saddle 1 less that of the surface before the step. It's the path's largest rise from a minimum to a later saddle. Each method takes its own largest such value, among the sound states that it calculated, so in HSE06-D3(BJ) it's from the surface before the step to saddle 2.", "eV": {"r²SCAN+rVV10": 0.65, "HSE06-D3(BJ)": 0.95, "rev-vdW-DF2": 0.49, "RPBE": -0.1, "ωB97M-V on a cluster": null}, "agreement": "The slab's 3 methods with dispersion span 0.46 eV, or 71% of r²SCAN+rVV10's value. RPBE, without dispersion, has the opposite sign to r²SCAN+rVV10.", "zero_point_term_to_add_eV": {"r²SCAN+rVV10": -0.04}}, {"quantity": "reverse barrier", "definition": "The energy of saddle 1 less that of the path's end. It's the largest such rise on the way back from the path's end. Each method takes its own largest such value, among the sound states that it calculated, so in HSE06-D3(BJ) it's from the path's end to saddle 2.", "eV": {"r²SCAN+rVV10": 0.67, "HSE06-D3(BJ)": 0.71, "rev-vdW-DF2": 0.63, "RPBE": 1.35, "ωB97M-V on a cluster": null}, "agreement": "The slab's 3 methods with dispersion span 0.08 eV, or 12% of r²SCAN+rVV10's value.", "zero_point_term_to_add_eV": {"r²SCAN+rVV10": -0.01}}, {"quantity": "largest rise", "definition": "Each method's own largest rise from one state to a later one, between the reactants and the products, among the states that it calculated. In r²SCAN+rVV10 it's from the surface before the step to saddle 1.", "eV": {"r²SCAN+rVV10": 0.65, "HSE06-D3(BJ)": 1.07, "rev-vdW-DF2": 0.55, "RPBE": 0.0, "ωB97M-V on a cluster": null}, "agreement": "The slab's 3 methods with dispersion span 0.52 eV, or 80% of r²SCAN+rVV10's value.", "zero_point_term_to_add_eV": {"r²SCAN+rVV10": -0.04}}, {"quantity": "reaction energy", "definition": "The energy of the products apart less that of the surface before the step. It's negative where the step releases energy. The surface after is the lowest of 2 relaxed forms.", "eV": {"HSE06-D3(BJ)": 1.07, "rev-vdW-DF2": 0.41, "RPBE": -1.89, "ωB97M-V on a cluster": 0.96}, "zero_point_term_to_add_eV": {"r²SCAN+rVV10": -0.04}}, {"quantity": "reaction energy to the lowest product found", "definition": "The same equation's energy, to the lowest product of a separate search over sites and conformers, which a learned potential proposed and DFT relaxed. No path to that product was calculated. This case's series take this value. Its route or site: from a nearby atom. In it Si48 is bonded to Si56, Si36 and Si33; Si56 is bonded to Si48, Si47 and Si51.", "eV": {"r²SCAN+rVV10": 0.42, "HSE06-D3(BJ)": 0.98, "rev-vdW-DF2": 0.26, "RPBE": -2.06, "ωB97M-V on a cluster": 0.87}, "agreement": "The slab's 3 methods with dispersion agree on the sign, and span 0.72 eV, or 171% of r²SCAN+rVV10's value. RPBE, without dispersion, has the opposite sign to r²SCAN+rVV10."}, {"quantity": "reaction energy before anything leaves", "definition": "The energy of the path's end less that of the surface before the step.", "eV": {"r²SCAN+rVV10": -0.02, "HSE06-D3(BJ)": 0.24, "rev-vdW-DF2": -0.14, "RPBE": -1.45, "ωB97M-V on a cluster": 0.21}, "agreement": "The slab's 3 methods with dispersion disagree on the sign, and span 0.38 eV.", "zero_point_term_to_add_eV": {"r²SCAN+rVV10": -0.03}}, {"quantity": "desorption energy of what leaves", "definition": "The energy of the products apart less that of the path's end. It includes the surface's relaxation afterwards, and no barrier to it was searched for.", "eV": {"r²SCAN+rVV10": 0.56, "HSE06-D3(BJ)": 0.83, "rev-vdW-DF2": 0.55, "RPBE": -0.44, "ωB97M-V on a cluster": 0.76}, "agreement": "The slab's 3 methods with dispersion agree on the sign, and span 0.28 eV, or 50% of r²SCAN+rVV10's value. RPBE, without dispersion, has the opposite sign to r²SCAN+rVV10.", "zero_point_term_to_add_eV": {"r²SCAN+rVV10": -0.01}}], "rate_constants": {"about": "log₁₀ of rates in s⁻¹ over one saddle at one site, by harmonic transition-state theory. Each takes its method's energies, and r²SCAN+rVV10's quantum vibrations of the atoms that the zero-point terms cover, with those under 50 cm⁻¹ raised to that. The spread is that of the methods with dispersion. It isn't the whole error, since tunnelling, other paths, anharmonic motion and the other atoms' entropy are left out. None is given where a barrier is too low for the theory, or from a molecule that the method binds by under 3kT. They haven't been checked against measurements, and aren't rates of growth or etching.", "tables": [{"of": "From the surface before the step over saddle 1. In HSE06-D3(BJ) another of the path's rises is larger, so there the step can be slower than this.", "rates": [{"celsius": 25, "log10_per_second": {"r²SCAN+rVV10": 3.1, "HSE06-D3(BJ)": -1.1, "rev-vdW-DF2": 5.8, "RPBE": null}, "spread_in_decades": 6.9}, {"celsius": 250, "log10_per_second": {"r²SCAN+rVV10": 7.7, "HSE06-D3(BJ)": 5.3, "rev-vdW-DF2": 9.3, "RPBE": null}, "spread_in_decades": 4.0}, {"celsius": 600, "log10_per_second": {"r²SCAN+rVV10": 10.2, "HSE06-D3(BJ)": 8.8, "rev-vdW-DF2": 11.1, "RPBE": null}, "spread_in_decades": 2.3}]}, {"of": "Backwards from the path's end over saddle 1. In HSE06-D3(BJ) another of the path's rises is larger, so there the step can be slower than this.", "rates": [{"celsius": 25, "log10_per_second": {"r²SCAN+rVV10": 1.1, "HSE06-D3(BJ)": 1.5, "rev-vdW-DF2": 1.9, "RPBE": null}, "spread_in_decades": 0.8}, {"celsius": 250, "log10_per_second": {"r²SCAN+rVV10": 6.0, "HSE06-D3(BJ)": 6.2, "rev-vdW-DF2": 6.4, "RPBE": null}, "spread_in_decades": 0.4}, {"celsius": 600, "log10_per_second": {"r²SCAN+rVV10": 8.6, "HSE06-D3(BJ)": 8.7, "rev-vdW-DF2": 8.8, "RPBE": null}, "spread_in_decades": 0.2}]}]}, "notes": ["Where two minima follow each other on the path, the saddle between them wasn't located. They can differ in conformation or in bonding.", "HSE06-D3(BJ)'s values, and those on a cluster that build on them, are less sure, since the program warned of the path's end and the surface after the step (dispersion reference change).", "In rev-vdW-DF2 the atoms' moments differ much from r²SCAN+rVV10's in saddle 1.", "In RPBE the atoms' moments differ much from r²SCAN+rVV10's in saddle 1.", "ωB97M-V on a cluster gave no energy for saddle 1 and saddle 2. A closed shell or a doublet on the cluster can't stand for the slab's spin."], "states": {"about": "All of these are r²SCAN+rVV10's, unless a key names another method. An atom's number is its place in the cell, and a bonded neighbour is any atom within about 1.3 times the sum of the covalent radii, which at a saddle can be a mere contact. Energies count from the surface before the step, with any arriving gas far away. An imaginary wavenumber is from DFT's curvature along a direction that the optimiser's model gave, so its size is a lower limit. Bader's charges are left out where their basins were doubtful, and on a slab with covalent bonds between like atoms, where their signs can mislead. Löwdin's are on another scale, and are too positive by the electrons that their orbitals miss, as their mean shows. Atoms' moments are Hirshfeld's. A slab's gap and edges are those of the whole thin slab at its k-points, surface states and underside included, so they aren't the material's own. Those points omit Γ, so they can overstate even the slab's gap, and serve only to compare states. Where a molecule has no bound empty level, its LUMO is a state of its box. The dipole is the whole cell's, and is positive where its positive end is on top.", "in_order": [{"state": "the surface before the step", "is": "a minimum", "energy_eV": 0.0, "lengths_Å": {"Si49–Br80": 3.82, "Si56–Br80": 2.23, "Si49–Si48": 2.39, "Si56–Si48": 2.39}, "bonded_neighbours_Å": {"Si48": "Si49 2.39, Si56 2.39, Si36 2.41, Si33 2.41", "Si49": "Br73 2.20, Br81 2.20, Br83 2.21, Si48 2.39", "Si56": "Br80 2.23, Si47 2.33, Si48 2.39, Si51 2.40", "Br80": "Si56 2.23"}, "loewdin_charges_e": {"Si48": 0.0, "Si49": 0.65, "Si56": 0.27, "Br80": -0.13, "mean of all atoms": 0.04}, "gap_eV": {"r²SCAN+rVV10": 1.62, "HSE06-D3(BJ)": 2.07}, "band_edges_from_the_vacuum_eV": {"r²SCAN+rVV10": {"highest_filled": -5.89, "lowest_empty": -4.27}, "HSE06-D3(BJ)": {"highest_filled": -6.2, "lowest_empty": -4.13}}, "dipole_e_Å": -0.44}, {"state": "the path's start", "is": "a minimum", "energy_eV": 0.0, "lengths_Å": {"Si49–Br80": 3.82, "Si56–Br80": 2.23, "Si49–Si48": 2.39, "Si56–Si48": 2.39}}, {"state": "saddle 1", "is": "a saddle", "energy_eV": 0.65, "lengths_Å": {"Si49–Br80": 3.0, "Si56–Br80": 2.24, "Si49–Si48": 3.67, "Si56–Si48": 2.33}, "angles_deg": {"Si56–Br80–Si49": 94, "Si48–Si49–Br80": 67}, "imaginary_wavenumber_per_cm": 56, "bonded_neighbours_Å": {"Si48": "Si56 2.33, Si36 2.38, Si33 2.39", "Si49": "Br81 2.22, Br83 2.23, Br73 2.24", "Si56": "Br80 2.24, Si48 2.33, Si47 2.33, Si51 2.42", "Br80": "Si56 2.24"}, "loewdin_charges_e": {"Si48": -0.01, "Si49": 0.6, "Si56": 0.27, "Br80": -0.07, "mean of all atoms": 0.04}, "moments_muB": {"cell": 0.0, "Si49": -0.34, "Si48": 0.32}, "gap_eV": {"r²SCAN+rVV10": 0.83, "HSE06-D3(BJ)": 1.18}, "dipole_e_Å": -0.55}, {"state": "intermediate 1", "is": "a minimum", "energy_eV": 0.44, "lengths_Å": {"Si49–Br80": 3.55, "Si56–Br80": 2.23, "Si49–Si48": 5.45, "Si56–Si48": 2.33}}, {"state": "intermediate 2", "is": "a minimum", "energy_eV": 0.41, "lengths_Å": {"Si49–Br80": 3.92, "Si56–Br80": 2.23, "Si49–Si48": 5.57, "Si56–Si48": 2.33}}, {"state": "saddle 2", "is": "a saddle", "energy_eV": 0.52, "lengths_Å": {"Si49–Br80": 2.72, "Si56–Br80": 2.34, "Si49–Si48": 5.58, "Si56–Si48": 2.31}, "angles_deg": {"Si56–Br80–Si49": 144, "Si48–Si49–Br80": 38}, "imaginary_wavenumber_per_cm": 78, "bonded_neighbours_Å": {"Si48": "Si56 2.31, Si36 2.32, Si33 2.34", "Si49": "Br81 2.21, Br83 2.22, Br73 2.22, Br80 2.72", "Si56": "Si48 2.31, Si47 2.34, Si51 2.40, Br80 2.34", "Br80": "Si56 2.34, Si49 2.72"}, "loewdin_charges_e": {"Si48": 0.01, "Si49": 0.69, "Si56": 0.2, "Br80": -0.1, "mean of all atoms": 0.04}, "moments_muB": {"cell": 0.0, "Si48": 0.49, "Si49": -0.34, "Br73": -0.11}, "gap_eV": {"r²SCAN+rVV10": 0.67, "HSE06-D3(BJ)": 0.91}, "dipole_e_Å": -0.52}, {"state": "the path's end", "is": "a minimum", "energy_eV": -0.02, "lengths_Å": {"Si49–Br80": 2.22, "Si56–Br80": 3.15, "Si49–Si48": 5.11, "Si56–Si48": 2.24}, "bonded_neighbours_Å": {"Si48": "Si56 2.24, Si33 2.36, Si36 2.36", "Si49": "Br83 2.19, Br81 2.19, Br73 2.19, Br80 2.22", "Si56": "Si48 2.24, Si47 2.30, Si51 2.39", "Br80": "Si49 2.22"}, "loewdin_charges_e": {"Si48": -0.12, "Si49": 0.89, "Si56": 0.16, "Br80": -0.09, "mean of all atoms": 0.04}, "gap_eV": {"r²SCAN+rVV10": 0.94, "HSE06-D3(BJ)": 1.32}, "dipole_e_Å": -0.23}, {"state": "the surface after the step", "is": "a minimum", "lengths_Å": {"Si56–Si48": 2.23}, "bonded_neighbours_Å": {"Si48": "Si56 2.23, Si36 2.35, Si33 2.35", "Si56": "Si48 2.23, Si47 2.28, Si51 2.37"}, "loewdin_charges_e": {"Si48": -0.08, "Si56": 0.14, "mean of all atoms": 0.04}, "gap_eV": {"r²SCAN+rVV10": 0.96, "HSE06-D3(BJ)": 1.33}, "band_edges_from_the_vacuum_eV": {"r²SCAN+rVV10": {"highest_filled": -5.57, "lowest_empty": -4.61}, "HSE06-D3(BJ)": {"highest_filled": -5.8, "lowest_empty": -4.47}}, "dipole_e_Å": -0.43}, {"state": "the leaving gas", "is": "a molecule of SiBr₄", "lengths_Å": {"Si49–Br80": 2.19}, "bonded_neighbours_Å": {"Si49": "Br73 2.19, Br83 2.19, Br80 2.19, Br81 2.19", "Br80": "Si49 2.19"}, "loewdin_charges_e": {"Si49": 0.9, "Br80": -0.14, "mean of all atoms": 0.07}, "homo_lumo_gap_eV": {"r²SCAN+rVV10": 5.37, "HSE06-D3(BJ)": 6.11}}]}, "structures": {"about": "Positions in Å of the reacting groups and the atoms that hold them, with the vacuum along +z. The minima and saddles are r²SCAN+rVV10's. The slab is periodic in its plane, so two bonded atoms may be printed a cell apart.", "the path's start": "Si33 -0.03 5.42 12.59; Si36 2.73 2.80 12.39; Si47 -1.35 1.23 13.67; Si48 1.32 3.97 13.95; Si49 1.73 5.01 16.06; Si51 2.24 0.42 14.91; Si56 0.43 2.00 14.97; Br73 -0.37 5.22 16.67; Br80 -0.20 1.89 17.11; Br81 2.73 3.85 17.65; Br83 2.54 7.05 16.29", "saddle 1": "Si33 0.02 5.39 12.50; Si36 2.71 2.79 12.36; Si47 -1.33 1.22 13.71; Si48 1.38 4.02 13.91; Si49 1.88 4.59 17.50; Si51 2.21 0.43 14.92; Si56 0.47 2.11 14.90; Br73 0.49 5.20 19.14; Br80 -0.30 2.60 16.95; Br81 3.08 2.88 18.25; Br83 3.35 6.25 17.37", "saddle 2": "Si33 -0.02 5.42 12.43; Si36 2.75 2.74 12.26; Si47 -1.31 1.27 13.79; Si48 1.35 3.97 13.64; Si49 1.27 4.26 19.21; Si51 2.22 0.51 14.93; Si56 0.53 2.21 14.90; Br73 -0.01 5.79 20.18; Br80 0.17 2.91 17.11; Br81 1.97 2.77 20.68; Br83 3.01 5.25 18.27", "the path's end": "Si33 0.01 5.38 12.45; Si36 2.71 2.75 12.32; Si47 -1.36 1.27 13.81; Si48 1.51 4.16 13.80; Si49 0.99 3.71 18.86; Si51 2.25 0.52 14.88; Si56 0.62 2.21 14.48; Br73 -0.21 5.23 19.89; Br80 -0.34 2.62 17.45; Br81 1.77 2.27 20.32; Br83 2.63 4.65 17.76"}, "notes_on_the_results": {"doubts": ["The layer is crowded, with a Br of the reacting atom 3.12 Å from another atom's, and the energies include that strain or its relief.", "The program warned of the electronic state or energy of intermediate 2 (changed order)."]}, "run_times": ["search for the lowest product with the learned potential PET-MAD and D3(BJ), 3 runs (82 to 84 atoms): 72 to 270 s each on 16 vCPUs (AMD EPYC, Intel Xeon).", "r²SCAN+rVV10 relaxation, with the learned potential PET-MAD choosing the steps, 10 runs (79 to 84 atoms): 28 to 156 s each on 16 vCPUs (AMD EPYC, Intel Xeon).", "r²SCAN+rVV10 single point, with a search for lower electronic states, 17 runs (79 to 84 atoms): 45 to 584 s each on 16 vCPUs (AMD EPYC, Intel Xeon).", "r²SCAN+rVV10 relaxation of a molecule in the DFT code, with the learned potential PET-MAD choosing the steps, 3 runs (2 to 5 atoms): 11 to 23 s each on 8 vCPUs (AMD EPYC).", "r²SCAN+rVV10 single point of a molecule in the DFT code, with a search for lower electronic states, 3 runs (2 to 5 atoms): 13 to 21 s each on 8 vCPUs (AMD EPYC).", "relaxations with the learned potential PET-MAD and D3(BJ) (84 atoms): 168 s on 8 vCPUs (AMD EPYC).", "search for the step's paths with the learned potential PET-MAD and D3(BJ) (84 atoms): 906 s on 16 vCPUs (AMD EPYC).", "starts for a second search with the learned potential PET-MAD and D3(BJ) (84 atoms): 424 s on 8 vCPUs (AMD EPYC).", "searches for saddles and their ends with a learned potential, and not DFT (84 atoms): 31 s on one shared H100.", "single points on a second search's paths with the learned potential PET-MAD and D3(BJ) (84 atoms): 42 s on 4 vCPUs (Intel Xeon).", "r²SCAN+rVV10 search for saddles and their ends in the DFT code, with the learned potential PET-MAD choosing the steps (84 atoms): 3,857 s on 16 vCPUs (AMD EPYC).", "first guesses at the step's saddles with the learned potential PET-MAD and D3(BJ) (84 atoms): 363 s on 16 vCPUs (AMD EPYC).", "relaxations with a learned potential, and not DFT (79 atoms): 8 s on one shared H100.", "checks of the proposed structures with the learned potential PET-MAD and D3(BJ) (84 atoms): 37 s on 8 vCPUs (AMD EPYC).", "rev-vdW-DF2 single point, with a search for lower electronic states, 2 runs (79 to 84 atoms): 38 to 42 s each on 16 vCPUs (AMD EPYC).", "RPBE single point, with a search for lower electronic states, 2 runs (79 to 84 atoms): 43 to 67 s each on 16 vCPUs (Intel Xeon, Intel Xeon 6975P-C).", "HSE06-D3(BJ) single point, with a search for lower electronic states (79 atoms): 215 s on 16 vCPUs (AMD EPYC).", "rev-vdW-DF2 single point of a molecule in the DFT code, with a search for lower electronic states (5 atoms): 23 s on 8 vCPUs (AMD EPYC).", "RPBE single point of a molecule in the DFT code, with a search for lower electronic states (5 atoms): 12 s on 8 vCPUs (AMD EPYC).", "HSE06-D3(BJ) single point of a molecule in the DFT code, with a search for lower electronic states (5 atoms): 13 s on 8 vCPUs (AMD EPYC).", "HSE06-D3(BJ) single point, with a search for lower electronic states (84 atoms): 13 s on one H200.", "rev-vdW-DF2 single points on 4 structures in the DFT code, with a search for lower electronic states (84 atoms): 270 s on 16 vCPUs (AMD EPYC).", "RPBE single points on 4 structures in the DFT code, with a search for lower electronic states (84 atoms): 257 s on 16 vCPUs (AMD EPYC).", "HSE06-D3(BJ) single points on 4 structures in the DFT code, with a search for lower electronic states (84 atoms): 63 s on one H200.", "r²SCAN+rVV10 force constants by finite differences in the DFT code, 5 runs (79 to 84 atoms): 214 to 1,741 s each on 16 vCPUs (AMD EPYC).", "r²SCAN+rVV10 force constants by finite differences in the DFT code (5 atoms): 54 s on 8 vCPUs (AMD EPYC).", "single points of a molecule or a capped cluster in HSE06-D3(BJ), ωB97M-V, r²SCAN+rVV10, in a triple-zeta basis, in the DFT code, 6 runs (5 to 24 atoms): 11 to 68 s each on 8 vCPUs (AMD EPYC, AMD EPYC 9755)."]}